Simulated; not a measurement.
{"formula": "Zn2NiAsO6", "space_group": "C2/c", "property": "relaxed structure and formation energy", "method": {"name": "r²SCAN+U (U = 2.4 eV on Ni)", "program": "dft", "known_error": "On oxides and halides with a U in our tests, it missed measured formation enthalpies by 0.03 eV per atom and volumes by 1% on average. Its competing phases and elements may have used one too. Put on one zero, their energies agreed within 0.13 meV per atom in nine of ten, but about one magnetic run in fifty ended in another state."}, "notes": ["A learned potential took the relaxation's first steps, and DFT finished it. No distortion of lower symmetry was looked for, except any that an order of spins or orbitals brings, so the crystal may be unstable against one.", "The hull is built from a list of measured and predicted phases of these elements, in the same method. Most of those were relaxed by a learned potential and then loosely by DFT, which in a few left the potential's cell as it was.", "The energies of the metals with a U, and of O₂, F₂ and Cl₂, each have a shift that is fitted to measured formation enthalpies.", "A label such as O1 counts that element's sites, in the structure's order.", "The formation energy is relative to hcp Zn, Ni's fitted energy, black As (not its usual form) and O₂'s fitted energy.", "Our list of phases has no other structure of this formula, so none was compared.", "Its gap is called direct or indirect in the zone of the magnetic cell, which is twice as large as the crystal's primitive cell and folds its bands.", "In our tests on oxides, the gap in r²SCAN with a U missed measured ones by 0.5 eV on average, and was about as often too wide as too narrow.", "r²SCAN+U can choose the wrong magnetic order, or give one to a crystal that really has none."], "caution": "Some of these results are doubtful; see the notes after them.", "values": {"formation_energy_eV_per_atom": -1.463, "energy_above_hull_meV_per_atom": 18, "band_gap_eV": 1.09, "gap_is_direct": false, "least_direct_gap_eV": 1.12, "density_g_per_cm3": 5.83, "volume_Å3_per_atom": 10.27, "magnetic_order": "antiferromagnetic", "kind_of_order_is_decided_in_this_method": true, "net_moment_μB_per_formula_unit": 0.0, "dimensions_of_bonding": 3, "is_polar": false, "nearest_neighbours_Å": {"As–O": 1.77, "Ni–O": 1.88, "Zn–O": 1.92}, "neighbours": {"Zn": "4 O at 1.92 to 1.98 Å [ZnO₄ tetrahedron, angles 99 to 122°]", "Ni": "6 O (2 at 1.88, 2 at 1.90 and 2 at 2.10 Å) [NiO₆ octahedron, uneven bonds, angles 77 to 102°]", "As": "6 O (2 at 1.77, 2 at 1.85 and 2 at 1.91 Å) [AsO₆ octahedron, angles 81 to 99°]", "O1": "1 As at 1.85 Å, 1 Ni at 1.88 Å and 1 Zn at 1.92 Å", "O2": "2 Ni at 1.90 and 2.10 Å, 1 As at 1.91 Å and 1 Zn at 1.98 Å", "O3": "1 As at 1.77 Å and 2 Zn at 1.95 and 1.96 Å"}, "shortest_distances_of_other_pairs_Å": {"Ni–Ni": 2.94, "Zn–Zn": 3.07, "Zn–Ni": 3.21}, "lowest_mixture_of_other_formulas": [{"formula": "Zn3(AsO4)2", "space_group": "P2_1/c", "share_of_atoms": 0.65, "formation_energy_eV_per_atom": -1.62, "structure_is_from": "the Materials Project"}, {"formula": "ZnNi2O4", "space_group": "I4_1/a", "share_of_atoms": 0.35, "formation_energy_eV_per_atom": -1.222, "structure_is_from": "the Materials Project"}], "energy_above_that_mixture_meV_per_atom": 18}, "structure": {"cell": {"a": 9.446, "b": 8.492, "c": 5.14, "beta": 94.99}, "sites": [["Zn", "8f", 0.1855, 0.0987, 0.291], ["Ni", "4e", 0, 0.4162, 0.25], ["As", "4e", 0, 0.7582, 0.25], ["O", "8f", 0.0992, 0.2629, 0.0743], ["O", "8f", 0.1063, 0.4137, 0.6253], ["O", "8f", 0.1262, 0.1065, 0.6457]], "relaxed_in": "r²SCAN+U (U = 2.4 eV on Ni)", "before_relaxation": {"source": "a calculated one from the Alexandria database", "space_group": "C2/c", "cell": {"a": 9.585, "b": 8.635, "c": 5.217, "beta": 95.2}, "sites": [["Zn", "8f", 0.1847, 0.0988, 0.2927], ["Ni", "4e", 0, 0.4163, 0.25], ["As", "4e", 0, 0.7577, 0.25], ["O", "8f", 0.0996, 0.2633, 0.0752], ["O", "8f", 0.1062, 0.413, 0.6252], ["O", "8f", 0.1268, 0.1063, 0.6473]]}}, "notes_on_the_results": {"notes": ["Through its 4 O, Zn shares corners with 2 Zn (Zn–O–Zn 103°), 3 Ni and 4 As. Through its 6 O, Ni shares edges with 2 Ni and 3 As, and corners with 6 Zn. Through its 6 O, As shares edges with 3 Ni, and corners with 8 Zn.", "Occupations of the d shells' natural orbitals, out of 1 for each spin, with U = 2.4 eV on Ni: Ni, majority 1.00 × 3, 0.99, 0.61 and minority 1.00, 0.99 × 2, 0.35, 0.22.", "The electrons with a U may settle in several states, and this is the lowest that a search found in this cell."]}, "run_times": {"relaxation_and_ground_state": ["The learned potential PET-OMat, first guess at the structure, which DFT may not use (20 atoms): 14 s on 4 vCPUs (AMD EPYC).", "r²SCAN+U single point, 5 runs (20 atoms): from 17 s (90 k-points, light settings) to 26 s (48 k-points, spin-polarised) on 4 vCPUs (AMD EPYC), summing to 1.9 min.", "r²SCAN+U single point, 18 runs (spin-polarised): from 8 s (40 atoms, 16 k-points, light settings) to 32 s (40 atoms, 90 k-points) on 16 vCPUs (AMD EPYC), summing to 5.1 min.", "r²SCAN+U search for the lowest filling of the orbitals, 3 runs (spin-polarised, light settings): from 20 s to 49 s (both of those: 20 atoms, 12 k-points) on 4 vCPUs (AMD EPYC), summing to 92 s.", "r²SCAN+U relaxation (20 atoms, 90 k-points, spin-polarised, 7 steps): 24 s on 16 vCPUs (AMD EPYC).", "r²SCAN+U single point with band energies, 3 runs (40 atoms, 90 k-points, spin-polarised): from 34 s (bands at 10 k-points) to 47 s (bands at 26 k-points) on 16 vCPUs (AMD EPYC), summing to 2.1 min.", "Together these used 2.3 vCPU-hours."]}}